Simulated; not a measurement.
{"material": "amorphous C₃₈B₃₄Si₂₈ at 2.035 g/cm³", "family": "covalent amorphous films", "design": {"base": "Si", "second": "C", "second_percent": 38, "third": "B", "third_percent": 34, "fourth": null, "fourth_percent": 0, "packing": 78}, "nominal_atomic_percent": {"B": 34.0, "C": 38.0, "Si": 28.0}, "method": "One cell of this glass, which learned potentials quenched from the melt and DFT then relaxed. One cell's values scatter about the glass's. Springs hindered gas molecules from forming while it was hot, and where there is Si they also hinder any O from bonding to C or H. The density is an input. So fast a quench leaves far more dangling bonds than a real film has, and the composition may really crystallise or unmix. VASP then calculated the cells in r²SCAN+rVV10 at one k-point, without spin. A cell counts as relaxed if no force is over 0.15 eV/Å. A learned potential proposes how the ions follow a strain or a field, and directions in which it slides are pinned. That can leave one cell's modulus a fifth too high. The moduli are Voigt's averages, an upper bound. Neighbours are counted within 0.4 Å of the sum of their covalent radii but not across four-membered rings, and their means are over the atoms other than hydrogen. The mean bond length averages each kind of bond's median, and leaves out bonds to hydrogen. The formation energy is from the elements' crystals and molecules, whose runs had their own cutoff and k-meshes, with no correction. The electrons' responses are plain r²SCAN's. The spectrum is of independent electrons on a finer mesh, with the empty bands raised by HSE06's shift. The index is at 633 nm, from ε∞ in a finite field, with that spectrum's dispersion. A defect's absorption can pull a cell's index below √ε∞.", "check_against_measurements": {"summary": "Against measurements on deposited films, at their measured densities, this method's mean error, and its root-mean-square error in a change, were: Young's modulus 15% high and 31% (9 cases, and 4 with no value); index 31% high and 76% (10 cases, and 7 with no value); dielectric constant κ 4% low and 23% (13 cases, and 1 with no value). Over amorphous materials of all sorts, they were 1% high and 2% for 50 bond lengths, and 1% high and 13% for 53 coordination numbers. The index did no better than predicting no change. No formation energy or thermal conductivity was compared.", "properties": {"Young's modulus": {"bar": "missed, with an error in a change of 31%, against a bar of 22% and 143% for predicting no change", "least_change_taken_as_resolved": "37%"}, "dielectric constant κ": {"bar": "missed, with an error in a change of 23%, against a bar of 15% and 40% for predicting no change", "least_change_taken_as_resolved": "27%"}, "mean bond length": {"bar": "missed, with an error in a change of 2.7% among films, against a bar of 2% and 22% for predicting no change", "least_change_taken_as_resolved": "4%"}, "mean coordination number": {"bar": "missed, with an error in a change of 13% (15% among films), against a bar of 10% and 69% for predicting no change", "least_change_taken_as_resolved": "17%"}}, "failed": {"refractive index": "an error in a change of 76%, against a bar of 3.5% and 18% for predicting no change"}}, "atoms_in_the_cell": {"B": 34, "C": 38, "Si": 28}, "density_g_per_cm3": 2.035, "youngs_modulus_gpa": 175.074, "mean_coordination": 3.9, "mean_bond_length_angstrom": 1.838, "formation_energy_ev_per_atom": 0.347, "pressure_gpa": -7.221, "bulk_modulus_gpa": 90.38, "shear_modulus_gpa": 74.363, "failures": [], "structure_from_the_learned_potential": {"cubic_cell_side_angstrom": 10.953, "positions_angstrom": {"B": [[9.75, 3.371, 5.485], [10.358, 5.368, 3.682], [1.811, 1.95, 9.017], [8.654, 7.226, 2.369], [6.754, 8.582, 9.872], [5.533, 9.068, 0.595], [7.188, 10.653, 9.725], [10.723, 6.024, 1.109], [5.986, 8.188, 2.105], [9.7, 0.106, 0.052], [3.854, 8.028, 9.749], [0.112, 2.622, 8.698], [0.797, 1.55, 1.122], [2.272, 3.203, 10.067], [1.173, 1.736, 3.535], [5.963, 9.464, 8.048], [10.355, 5.887, 5.942], [2.941, 1.679, 4.839], [2.628, 5.922, 0.066], [7.629, 8.848, 3.897], [7.539, 7.211, 9.752], [1.536, 3.543, 8.309], [4.185, 8.606, 8.135], [0.589, 2.168, 10.228], [8.317, 6.76, 5.004], [3.631, 8.103, 3.573], [5.704, 6.923, 4.483], [5.678, 7.868, 8.738], [4.836, 6.552, 6.665], [3.277, 5.449, 4.536], [9.651, 7.736, 6.537], [9.434, 6.37, 10.531], [10.452, 7.561, 4.284], [7.918, 9.461, 1.199]], "C": [[2.682, 6.776, 1.428], [3.573, 7.512, 7.033], [0.295, 8.395, 3.193], [7.016, 7.746, 4.932], [8.86, 10.952, 9.62], [0.095, 7.341, 5.805], [0.354, 9.148, 8.774], [2.765, 6.795, 9.697], [3.019, 9.497, 3.003], [8.936, 6.324, 6.422], [1.581, 2.373, 5.01], [6.17, 0.074, 8.468], [9.229, 6.547, 3.723], [2.232, 4.466, 7.242], [1.364, 2.32, 2.173], [2.33, 4.361, 0.151], [8.533, 10.034, 4.321], [3.466, 4.377, 3.05], [0.245, 0.453, 3.813], [6.148, 6.784, 7.595], [4.843, 5.741, 5.253], [1.172, 8.914, 0.348], [0.016, 6.0, 10.451], [8.312, 6.06, 9.521], [2.654, 6.994, 4.231], [0.383, 5.303, 2.415], [6.86, 9.735, 0.026], [5.046, 7.431, 3.118], [7.512, 8.407, 2.329], [10.693, 4.604, 5.148], [4.159, 8.83, 0.061], [8.756, 8.909, 7.11], [2.198, 0.371, 8.708], [9.548, 7.063, 1.079], [0.162, 0.814, 0.029], [10.422, 0.38, 6.803], [9.314, 10.199, 1.318], [1.951, 9.721, 5.789]], "Si": [[4.11, 3.986, 7.515], [10.577, 8.674, 1.427], [7.744, 3.468, 6.43], [0.582, 4.287, 9.978], [2.788, 8.694, 1.248], [1.673, 4.225, 5.447], [9.646, 10.696, 3.119], [10.873, 1.577, 5.409], [1.343, 9.835, 3.966], [1.016, 10.339, 7.351], [5.593, 4.004, 5.512], [4.076, 0.095, 3.565], [2.078, 7.837, 5.849], [3.025, 6.02, 8.03], [1.88, 4.034, 1.96], [1.044, 7.62, 9.888], [9.49, 1.321, 8.228], [1.15, 10.361, 10.066], [4.131, 10.718, 8.123], [6.962, 8.31, 6.748], [7.33, 1.166, 7.217], [7.743, 5.685, 7.749], [3.505, 10.877, 5.818], [4.261, 2.853, 3.895], [9.5, 9.482, 8.668], [1.414, 6.849, 2.853], [8.823, 10.505, 6.085], [3.991, 6.023, 2.468]]}}, "structure_relaxed_by_dft": {"cubic_cell_side_angstrom": 10.953, "positions_angstrom": {"B": [[9.777, 3.356, 5.507], [10.375, 5.376, 3.711], [1.813, 1.955, 8.985], [8.68, 7.256, 2.412], [6.793, 8.483, 9.884], [5.546, 8.927, 0.559], [7.165, 10.615, 9.724], [10.742, 6.024, 1.134], [5.994, 8.118, 2.119], [9.658, 0.066, 0.045], [3.854, 8.012, 9.752], [0.116, 2.656, 8.639], [0.804, 1.483, 1.121], [2.226, 3.216, 10.078], [1.164, 1.727, 3.539], [5.852, 9.503, 7.911], [10.317, 5.901, 5.943], [2.9, 1.631, 4.854], [2.588, 5.937, 0.074], [7.621, 8.791, 3.924], [8.341, 7.743, 9.502], [1.605, 3.53, 8.259], [4.204, 8.61, 8.16], [0.52, 2.116, 10.173], [8.294, 6.717, 5.016], [3.619, 8.108, 3.561], [5.675, 6.9, 4.513], [5.713, 7.867, 8.748], [4.794, 6.525, 6.738], [3.247, 5.422, 4.525], [9.631, 7.714, 6.558], [9.441, 6.49, 10.592], [10.459, 7.586, 4.3], [7.925, 9.409, 1.224]], "C": [[2.673, 6.766, 1.429], [3.546, 7.551, 7.042], [0.326, 8.401, 3.215], [6.997, 7.679, 4.931], [8.82, 10.925, 9.641], [0.084, 7.36, 5.815], [0.348, 9.137, 8.775], [2.752, 6.797, 9.711], [3.026, 9.516, 3.001], [8.899, 6.296, 6.407], [1.533, 2.399, 4.971], [6.14, 0.059, 8.487], [9.245, 6.587, 3.748], [2.271, 4.485, 7.178], [1.366, 2.281, 2.141], [2.287, 4.352, 0.151], [8.535, 9.97, 4.357], [3.482, 4.338, 3.038], [0.211, 0.444, 3.825], [6.13, 6.786, 7.616], [4.771, 5.669, 5.312], [1.172, 8.932, 0.367], [10.951, 6.0, 10.47], [8.411, 6.307, 9.452], [2.651, 7.002, 4.251], [0.385, 5.291, 2.431], [6.88, 9.617, 0.021], [5.03, 7.399, 3.142], [7.517, 8.367, 2.348], [10.69, 4.617, 5.158], [4.148, 8.796, 0.063], [8.732, 8.864, 7.136], [2.205, 0.357, 8.745], [9.597, 7.096, 1.131], [0.116, 0.786, 0.016], [10.438, 0.377, 6.828], [9.304, 10.171, 1.332], [1.95, 9.733, 5.798]], "Si": [[4.2, 4.324, 7.102], [10.601, 8.723, 1.464], [7.796, 3.461, 6.494], [0.501, 4.29, 9.919], [2.78, 8.704, 1.272], [1.641, 4.222, 5.385], [9.621, 10.683, 3.142], [10.875, 1.562, 5.421], [1.362, 9.869, 3.975], [0.995, 10.317, 7.348], [5.731, 3.952, 5.341], [4.017, 0.208, 3.616], [2.057, 7.857, 5.854], [2.955, 6.081, 8.011], [1.857, 4.005, 1.981], [1.038, 7.662, 9.901], [9.467, 1.267, 8.255], [1.121, 10.352, 10.062], [4.074, 10.757, 8.153], [6.92, 8.289, 6.72], [7.319, 1.138, 7.24], [7.694, 5.693, 7.74], [3.512, 10.947, 5.849], [4.272, 2.75, 3.882], [9.417, 9.298, 8.827], [1.423, 6.858, 2.876], [8.831, 10.469, 6.136], [3.962, 6.001, 2.503]]}}, "run_times": ["melt and quenches on learned NEPs in LAMMPS, and an anneal on PET-MAD-S 1.6, 6 runs (100 atoms): 2,612 to 4,372 s each on 4 vCPUs (AMD EPYC, Intel Xeon).", "r²SCAN+rVV10 relaxation in VASP, 6 runs (100 atoms): 511 to 1,125 s each on 16 vCPUs (AMD EPYC, Intel Xeon).", "r²SCAN response to a field in VASP, 4 runs (100 atoms): 898 to 2,786 s each on 16 vCPUs (AMD EPYC, Intel Xeon).", "a step, with no result: 5,563 s on 16 vCPUs (Intel Xeon).", "r²SCAN+rVV10 force constants in VASP, 4 runs (100 atoms): 370 to 1,082 s each on 16 vCPUs (AMD EPYC, Intel Xeon).", "r²SCAN+rVV10 elastic constants in VASP, 6 runs (100 atoms): 654 to 1,457 s each on 16 vCPUs (AMD EPYC, Intel Xeon).", "HSE06 levels in VASP, 4 runs (100 atoms): 70 to 105 s each on 16 vCPUs (AMD EPYC, Intel Xeon).", "r²SCAN optical spectrum in VASP, 4 runs (100 atoms): 336 to 419 s each on 16 vCPUs (AMD EPYC, Intel Xeon)."]}